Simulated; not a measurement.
{"formula": "NaUIBr4", "space_group": "C2/m", "property": "altermagnetism and spin splitting", "method": {"name": "r²SCAN+U (U = 1 eV on uranium)", "program": "dft", "known_error": "Its classing of a given order agreed with a second analysis for all 137 antiferromagnets in our tests, so it is as sure as the calculated order and structure."}, "notes": ["These values belong to the calculated collinear order, which may well not be the real one, and another order would have others.", "The values leave out spin–orbit coupling.", "The remaining notes are on the crystal's structure and ground state.", "The moments on uranium are the spins alone, without the orbital moment, which opposes the spin and is usually as large or larger. The real moments on uranium, and their order, may be quite different, or they may vanish.", "In our tests on UO₂, CeO₂ and CeF₃, the gap in r²SCAN+U was about 1 to 3 eV too narrow (against the measured gaps in Chen and Kaltsoyannis, J. Phys. Chem. C 126, 11426, 2022; Lukens et al., Chemical Science, 2023; and Itoh et al., Journal of Luminescence, 2009).", "With spin–orbit coupling a gap in r²SCAN+U is usually too narrow, so it needn't be nearer the real one than the gap without.", "r²SCAN+U can choose the wrong magnetic order, or give one to a crystal that really has none."], "caution": "The crystal's structure or ground state is in some doubt; see the notes after the results.", "structure": {"cell": {"a": 12.997, "b": 9.354, "c": 10.585, "beta": 112.14}, "sites": [["Na", "4i", 0.1155, 0, 0.3954], ["U", "4i", 0.3621, 0, 0.7875], ["I", "4i", 0.3763, 0, 0.0868], ["Br", "4i", 0.1281, 0, 0.6794], ["Br", "4i", 0.3608, 0, 0.5289], ["Br", "8j", 0.1297, 0.2082, 0.1985]], "relaxed_in": "r²SCAN+U (U = 1 eV on uranium)", "starting_structure": "a calculated one from the Alexandria database"}, "values": {"is_altermagnet": false, "largest_spin_moment_within_a_sphere_μB": 1.95}, "ground_state": {"method": "r²SCAN+U", "program": "dft", "energy_above_hull_meV_per_atom": 40, "magnetic_order": "antiferromagnetic", "kind_of_order_is_decided_in_this_method": false}, "notes_on_the_results": {"notes": ["In the calculated order, spins are parallel out to 4.58 Å, and opposed in half of the U–U pairs at 7.35 Å and in half at 7.78 Å. The real crystal's pattern can be another.", "It isn't an altermagnet, since a translation takes one spin's atoms to the other's, which makes the two spins' bands the same at every k-point. None of the orders that were searched is one.", "The remaining notes are on the crystal's structure and ground state.", "The magnetic order is undecided, since the lowest states are too close to rank with confidence.", "The ground state's band edges weren't searched for again with spin–orbit coupling, so its gap with that may be too wide."]}}